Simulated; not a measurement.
{"formula": "UNp4S10", "space_group": "I4/m", "property": "magnetic ordering temperature, exchange couplings and magnons", "method": {"name": "r²SCAN fit to collinear orders' energies, with a classical Monte Carlo", "program": "The DFT code and UppASD 6.0.2", "known_error": "Our tests had too few crystals with such spins to give its error."}, "notes": ["The Curie–Weiss temperature is much rougher than an ordering temperature, and can have the wrong sign where couplings compete.", "The remaining notes are on the crystal's structure and ground state.", "A partly filled 5f shell has several states in r²SCAN, and a calculation can end in one that is up to 0.1 eV per atom above the lowest, with another gap and another ranking of the magnetic orders.", "The ground state's moments on uranium and neptunium are the spins alone, without the orbital moments that spin–orbit coupling brings. The real moments on uranium and neptunium, and their order, may be quite different, or they may vanish.", "r²SCAN puts the filled 5f levels of uranium and neptunium too high and the empty ones too low, so the real gap may be much wider than r²SCAN's.", "With spin–orbit coupling a gap in r²SCAN is usually too narrow, so it needn't be nearer the real one than the gap without.", "r²SCAN can choose the wrong magnetic order, or give one to a crystal that really has none."], "caution": "Some of these results are doubtful; see the notes after them.", "structure": {"cell": {"a": 10.283, "c": 6.486}, "sites": [["U", "2a", 0, 0, 0], ["Np", "8h", 0.1996, 0.4003, 0], ["S", "4d", 0, 0.5, 0.25], ["S", "16i", 0.0997, 0.2009, 0.2494]], "relaxed_in": "r²SCAN", "starting_structure": "a calculated one from the Alexandria database"}, "values": {"curie_temperature_K": null}, "ground_state": {"method": "r²SCAN", "program": "dft", "energy_above_hull_meV_per_atom": 21, "magnetic_order": "ferromagnetic"}, "notes_on_the_results": {"notes": ["The fit is too poor for any of the figures below to be given as a value. Such a misfit comes from couplings of more than two spins, from orbitals that are filled differently in different orders, or from longer couplings than could be fitted.", "The couplings are from the energies of collinear orders, with the relaxed crystal held. 39 runs were made, in cells of up to 30 atoms, of which 2 are left out, for moments that changed their sizes or directions. The k-meshes have 24 to 48 points.", "They are fitted to E = −Σ J e·e over pairs of unit vectors, so a positive J favours parallel spins. There are 7 couplings, out to 6.5 Å, which take in those of longer bonds. Of the couplings, 3 are too small to tell from none, and taken as none. The fit has no separate term for 2 bonds within that reach, the shortest at 6.49 Å, so their couplings are either missing or taken in by others. The fit misses the energies by 3.3 meV per spin, where those energies span 35 meV per spin. The spins are U 2.0 and Np 3.0 μB, by the orders' net moments. Spin–orbit coupling is left out, and the functional describes the f moments of Np and U badly, so what follows may be far from the truth.", "The chief couplings in meV, each with the first atom's number of such neighbours: Np–Np +3.3 (4 at 4.59 Å), +2.2 (2 at 4.60 Å); U–Np +8.7 (4 at 4.60 Å), +2.9 (8 at 4.60 Å).", "All of one atom's couplings add up to: U +57.5, Np +32.0 meV.", "In the model this order is stable against every small turn, so no spiral, canting or other order lies lower.", "In a classical Monte Carlo (UppASD) it orders at 112 K, against 150 K in mean field. The Curie–Weiss temperature is +128 K for these classical spins.", "Magnons, by UppASD's linear spin-wave theory without anisotropy: their band is 67 meV wide, and the stiffness D of ħω = Dq² is 90 meV Å², the geometric mean of three principal values that run from 74 to 100. That is an exchange stiffness A of 1.5 pJ/m.", "With the same couplings, quantum spins that all had one S would have mean-field and Curie–Weiss temperatures (S + 1)/S times as large as these classical ones. But the model's moments differ in size, and if the real spins do too, no such factor holds."]}, "run_times": {"this_property": ["r²SCAN single point, 4 runs (15 atoms, 48 k-points, spin-polarised): 2.1 to 15 min each on 4 vCPUs (Intel Xeon), summing to 24 min.", "r²SCAN single point, 35 runs (30 atoms, spin-polarised): from 53 s (24 k-points) to 65 min (45 k-points) on 16 vCPUs, summing to 11 h.", "UppASD, classical Heisenberg Monte Carlo temperature scan with the model's ground state and spin waves (5 spins and 24 couplings per cell, supercells of some thousands of spins): 23 s on 16 vCPUs (AMD EPYC).", "Together these used 172 vCPU-hours."]}}